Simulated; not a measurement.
{"formula": "RbLaIn2Br6", "space_group": "R3", "property": "relaxed structure and formation energy", "method": {"name": "r²SCAN+rVV10", "program": "dft"}, "notes": ["The hull is built from a list of measured and predicted phases of these elements, in the same method. Most of those were relaxed by a learned potential and then loosely by DFT, which in a few left the potential's cell as it was.", "A label such as In1 counts that element's sites, in the structure's order.", "Our list of phases has no other structure of this formula, so none was compared.", "The gap of a halide in r²SCAN+rVV10 is typically 25 to 35% too narrow, by our tests."], "caution": "Some of these results are doubtful; see the notes after them.", "values": {"formation_energy_eV_per_atom": -1.549, "energy_above_hull_meV_per_atom": 86, "cohesive_energy_eV_per_atom": 3.47, "band_gap_eV": 3.2, "gap_is_direct": false, "least_direct_gap_eV": 3.26, "density_g_per_cm3": 4.07, "volume_Å3_per_atom": 38.09, "magnetic_order": "none", "dimensions_of_bonding": 3, "is_polar": true, "nearest_neighbours_Å": {"La–Br": 2.93, "In–Br": 3.14, "Rb–Br": 3.3}, "neighbours": {"Rb": "6 Br (3 at 3.30 and 3 at 3.45 Å)", "La": "6 Br (3 at 2.93 and 3 at 2.97 Å) [LaBr₆ octahedron, angles 80 to 100°]", "In1": "6 Br (3 at 3.14 and 3 at 3.39 Å)", "In2": "6 Br (3 at 3.29 and 3 at 3.30 Å)", "Br1": "1 La at 2.93 Å, 2 In at 3.30 and 3.39 Å and 1 Rb at 3.45 Å", "Br2": "1 La at 2.97 Å, 2 In at 3.14 and 3.29 Å and 1 Rb at 3.30 Å"}, "lowest_mixture_of_other_formulas": [{"formula": "LaIn2Br5", "space_group": "Pnma", "share_of_atoms": 0.4, "formation_energy_eV_per_atom": -1.522, "structure_is_from": "Alexandria"}, {"formula": "Rb2LaBr5", "space_group": "Pnma", "share_of_atoms": 0.4, "formation_energy_eV_per_atom": -2.195, "structure_is_from": "the Materials Project"}, {"formula": "InBr", "space_group": "Cmcm", "share_of_atoms": 0.2, "formation_energy_eV_per_atom": -0.741, "structure_is_from": "the Materials Project"}], "energy_above_that_mixture_meV_per_atom": 86}, "structure": {"cell": {"a": 8.403, "c": 18.685}, "sites": [["Rb", "3a", 0, 0, 0], ["La", "3a", 0, 0, 0.4704], ["In", "3a", 0, 0, 0.2449], ["In", "3a", 0, 0, 0.765], ["Br", "9b", -0.0029, 0.394, 0.2094], ["Br", "9b", 0.0187, 0.747, 0.3645]], "relaxed_in": "r²SCAN+rVV10", "before_relaxation": {"source": "a calculated one from the Alexandria database", "space_group": "R3", "cell": {"a": 8.301, "c": 21.607}, "sites": [["Rb", "3a", 0, 0, 0], ["La", "3a", 0, 0, 0.4894], ["In", "3a", 0, 0, 0.2899], ["In", "3a", 0, 0, 0.7976], ["Br", "9b", 0.0112, 0.3809, 0.2254], ["Br", "9b", 0.0111, 0.7317, 0.3999]]}}, "notes_on_the_results": {"notes": ["DFT reaches this structure both by itself and after a learned potential has taken the relaxation's first steps. No distortion of lower symmetry was looked for, except any that an order of spins or orbitals brings, so the crystal may be unstable against one.", "The crystal's relaxation moved far from the starting structure.", "Through its 6 Br, La shares a face with 1 In, edges with 3 In, and corners with 3 In. Through its 6 Br, In1 shares a face with 1 La, and corners with 3 La and 6 In (In–Br–In 113 to 137°). Through its 6 Br, In2 shares edges with 3 La, and corners with 6 In (In–Br–In 113 to 137°). That count leaves out Rb.", "The formation energy is relative to bcc Rb, double hcp La, fcc In and solid Br₂.", "No moments survive from a start with parallel spins.", "The band gap is indirect, from Γ to a point near k = (0.57, −0.4, 0.89). The least direct gap lies at Γ. Here k is in the reciprocal axes of the conventional cell."], "on_the_method": {"known_error": "On compounds with a large volume per atom in our tests, it missed measured formation enthalpies by 0.06 eV per atom and volumes by 1.7% on average. Its competing phases and elements may have used any of our builds. Put on one zero, their energies agreed within 0.13 meV per atom in nine of ten, but about one magnetic run in fifty ended in another state."}}, "run_times": {"relaxation_and_ground_state": ["The learned potential PET-MAD, first guess at the structure, which DFT may not use (10 atoms): 15 s on 4 vCPUs (Intel Xeon).", "r²SCAN+rVV10 single point, 2 runs (10 atoms, 3×3×3 k-mesh, spin-polarised): 10 s each on 4 vCPUs (Intel Xeon).", "r²SCAN+rVV10 relaxation, 2 runs (10 atoms): 8 s (98 k-points, 2 steps) and 16 s (3×3×3 k-mesh, 10 steps) on 16 vCPUs (Intel Xeon).", "r²SCAN+rVV10 relaxation, 3 runs (10 atoms): from 11 s (3×3×3 k-mesh, 2 steps) to 20 s (16 k-points, 7 steps) on 4 vCPUs (Intel Xeon), summing to 47 s.", "r²SCAN+rVV10 single point with band energies (10 atoms, 3×3×3 k-mesh, bands at 47 k-points): 17 s on 16 vCPUs (Intel Xeon).", "r²SCAN+rVV10 single point with band energies (10 atoms, 3×3×3 k-mesh, bands at 18 k-points): 15 s on 4 vCPUs (Intel Xeon).", "Together these used 17 vCPU-minutes."]}}